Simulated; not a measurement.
{"formula": "CaLa2Ru6P6", "space_group": "Immm", "property": "electric field gradients and quadrupole couplings", "method": {"name": "r²SCAN", "program": "dft", "known_error": "In our tests on 74 crystals, 83 quadrupole couplings of various elements lay typically 10% from the measured ones, and within 25% four times in five, though small ones can be far off."}, "notes": ["The gradients are for atoms at rest. Vzz is the tensor's principal value of largest size. A coupling is the size of eQVzz/h, for the isotope's tabulated quadrupole moment Q (Stone, IAEA, INDC(NDS)-0833, 2021). A site's number counts its element's sites in the structure's order."], "structure": {"cell": {"a": 4.032, "b": 10.736, "c": 12.08}, "sites": [["Ca", "2a", 0, 0, 0], ["La", "4i", 0, 0, 0.3347], ["Ru", "4h", 0, 0.2599, 0.5], ["Ru", "8l", 0, 0.2442, 0.1667], ["P", "4g", 0, 0.3482, 0], ["P", "8l", 0, 0.3602, 0.3291]], "relaxed_in": "r²SCAN", "starting_structure": "a calculated one, made by putting other elements into a structure from the Materials Project or the Crystallography Open Database and relaxing it with the learned potential PET-OMat"}, "values": {"sites": {"Ca": {"Vzz_1e21_V_per_m2": -1.39, "asymmetry": 0.18, "isotope": "43Ca", "quadrupole_coupling_size_MHz": 1.38, "highest_NQR_line_MHz": 0.294}, "La": {"Vzz_1e21_V_per_m2": -6.48, "asymmetry": 0.23, "Vzz_axis": "along b", "isotope": "139La", "quadrupole_coupling_size_MHz": 32.3, "highest_NQR_line_MHz": 6.88}, "Ru1": {"Vzz_1e21_V_per_m2": 4.38, "asymmetry": 0.13, "isotope": "101Ru", "quadrupole_coupling_size_MHz": 48.7, "highest_NQR_line_MHz": 14.6}, "Ru2": {"Vzz_1e21_V_per_m2": 3.61, "asymmetry": 0.09, "isotope": "101Ru", "quadrupole_coupling_size_MHz": 40.1, "highest_NQR_line_MHz": 12.0}, "P1": {"Vzz_1e21_V_per_m2": -0.66, "asymmetry": 0.05}, "P2": {"Vzz_1e21_V_per_m2": 1.62, "asymmetry": 0.31}}}, "ground_state": {"method": "r²SCAN", "program": "dft", "energy_above_hull_meV_per_atom": 2, "magnetic_order": "none"}, "notes_on_the_results": {"notes": ["At Ca, Ru1, Ru2, P1 and P2, a coarser mesh of k-points may change the gradient by up to a quarter, or by 0.04 × 10²¹ V/m² where it is small."]}, "run_times": {"this_property": ["r²SCAN single point with electric field gradients, 2 runs (15 atoms): 13 s (324 k-points) and 24 s (768 k-points) on 16 vCPUs (AMD EPYC)."]}}